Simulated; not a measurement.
{"formula": "Mn3RhAl4", "space_group": "P2/m", "property": "magnetic ground state among collinear orders", "method": {"name": "r²SCAN", "program": "dft", "known_error": "On metals of V to Ni other than oxides and halides in our tests, it told rightly whether a magnet has a net moment or is an antiferromagnet in 82 of 96, made strong magnets' net moments 14% too large on average, and gave moments to 13 of 22 that have no magnetic order. Its competing phases and elements may have used any of our builds. Put on one zero, their energies agreed within 0.13 meV per atom in nine of ten, but about one magnetic run in fifty ended in another state."}, "notes": ["The moments are spins alone, and a site's is that within a sphere whose radius is about 0.4 of its atom's shortest bond.", "A label such as Mn1 counts that element's sites, in the structure's order.", "Plain r²SCAN's moments in the antiferromagnetic metals that we tested were about right where the measured ones are large, but 1 to 2 μB too high where those are about 2 μB or less. Plain r²SCAN also gives moments, small or large, to many metals that have no magnetic order.", "r²SCAN's large moments on Mn made several metals' volumes over 5% too large in our tests."], "caution": "Some of these results are doubtful; see the notes after them.", "values": {"magnetic_order": "antiferromagnetic", "kind_of_order_is_decided_in_this_method": true, "net_moment_μB_per_formula_unit": 0.0, "site_moments_μB": {"Mn1": [3.1, -3.1], "Mn2": [3.11, -3.11], "Rh": [0.05, -0.05]}, "list_of_orders_from_another_structure_or_filling": [{"order": "parallel spins", "energy_meV_per_magnetic_atom": 0}, {"order": "spins opposed in none of the Mn1–Mn1 pairs at 2.87 Å, none of the Mn1–Mn2 pairs at 3.07 Å, none of the Mn2–Mn2 pairs at 4.29 Å, none of the Mn1–Mn1 pairs at 4.38 Å and all of the Mn2–Mn2 pairs at 4.45 Å", "energy_meV_per_magnetic_atom": 10.5}, {"order": "the ground state's order (spins opposed in none of the Mn1–Mn1 pairs at 2.87 Å, half of the Mn1–Mn2 pairs at 3.07 Å, all of the Mn2–Mn2 pairs at 4.29 Å, all of the Mn1–Mn1 pairs at 4.38 Å and all of the Mn2–Mn2 pairs at 4.45 Å)", "energy_meV_per_magnetic_atom": 12.2}, {"order": "spins opposed in all of the Mn1–Mn1 pairs at 2.87 Å, none of the Mn1–Mn2 pairs at 3.07 Å, none of the Mn2–Mn2 pairs at 4.29 Å, none of the Mn1–Mn1 pairs at 4.38 Å and all of the Mn2–Mn2 pairs at 4.45 Å", "energy_meV_per_magnetic_atom": 156}]}, "structure": {"cell": {"a": 4.385, "b": 2.874, "c": 8.743, "beta": 97.23}, "sites": [["Mn", "1a", 0, 0, 0], ["Mn", "2m", 0.4533, 0, 0.2453], ["Rh", "1c", 0, 0, 0.5], ["Al", "1e", 0.5, 0.5, 0], ["Al", "1h", 0.5, 0.5, 0.5], ["Al", "2n", 0.0414, 0.5, 0.743]], "relaxed_in": "r²SCAN", "starting_structure": "a calculated one from the Alexandria database"}, "ground_state": {"method": "r²SCAN", "program": "dft", "energy_above_hull_meV_per_atom": 44}, "notes_on_the_results": {"notes": ["By their coarse meshes of k-points, the list's energies can be several meV off.", "The runs in the list of orders had another structure, spin state or filling of the orbitals than the ground state, so their energies don't measure the coupling of its spins.", "The crystal's relaxation began in space group Pmmm with 8 atoms in the primitive cell, and didn't keep that symmetry.", "Spins are parallel out to 2.87 Å, and opposed in all of the Mn1–Mn2 pairs at 3.41 Å and in none at 3.97 Å. The spins form alternating (1 0 −2) layers, 3.3 Å apart.", "This is the lowest state found from 26 collinear starts. The list's distances and energies, per Mn, are from rougher runs with fewer k-points, on one structure from earlier in the search, far from the final one. With the two compared states relaxed and with the full k-points, this state lies 19.1 meV per Mn below parallel spins. The list leaves out further states, from +26 up.", "This order ends lower than in the list, after a relaxation that strains the crystal by up to 6.7% and shifts atoms by up to 0.20 Å.", "Parallel spins gain 21 meV per Mn by a distortion that changes the crystal's symmetry, to which an opposed order led, and the comparison allows for that."]}}